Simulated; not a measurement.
{"formula": "BaAgRhF6", "space_group": "P312", "property": "Pockels effect", "method": {"name": "r²SCAN perturbation theory for χ⁽²⁾, the Raman tensors, the Born charges and the vibrations at Γ, in a clamped cell at 0 K and at low optical frequency", "program": "The DFT code, with our own scripts for combining those by Veithen, Gonze and Ghosez's formula", "known_error": "In our tests of χ⁽²⁾, from which the electrons' part follows, on 17 crystals with gaps over 1.5 eV in r²SCAN, a main entry was typically 15% from the one measured with infrared light and at worst 3 times it, in NaNO₂, and small entries were far rougher."}, "notes": ["The electrons' response keeps r²SCAN's own gap, which is about 2.6 eV on its k-mesh, though a mesh can miss the band edges. The electrons' part of r doesn't rest on the vibrations, and is given for its own best directions.", "The remaining notes are on the crystal's structure and ground state.", "r²SCAN puts Cu's and Ag's filled d levels too high, so such a compound's gap is typically 1 to 2 eV too narrow, and can close."], "structure": {"cell": {"a": 5.883, "c": 5.257}, "sites": [["Ag", "1a", 0, 0, 0], ["Ba", "1d", "1/3", "2/3", 0.5], ["Rh", "1e", "2/3", "1/3", 0], ["F", "6l", 0.389, 0.0548, 0.7859]], "relaxed_in": "r²SCAN", "starting_structure": "a calculated one from the Alexandria database"}, "values": {"largest_r_pm_per_V": null, "largest_n3r_pm_per_V": null, "largest_n3r_over_the_permittivity_along_the_field_pm_per_V": null, "largest_electrons_part_pm_per_V": 0.88, "refractive_indices_for_light_polarised": {"across c": 1.617, "along c": 1.545}}, "ground_state": {"method": "r²SCAN", "program": "dft", "energy_above_hull_meV_per_atom": 59, "magnetic_order": "none"}, "notes_on_the_results": {"notes": ["No r is given. A vibration at Γ is imaginary, at 44i cm⁻¹, so in r²SCAN the crystal would distort, unless zero-point motion or heat holds it. The ions' response is given only at a minimum. That vibration's kinetic energy is 53% F, 25% Ag and 14% Rh. Moving the atoms along the vibration at 44i cm⁻¹ would lower the space group to P3."]}, "run_times": {"this_property": ["r²SCAN DFPT Raman tensors and χ⁽²⁾ with their ground state (9 atoms, 80 k-points, further k-points of its own for the field's response): 14 s on 16 vCPUs (AMD EPYC).", "r²SCAN DFPT Γ-point phonons, permittivity and Born charges with their ground state (9 atoms, 5×5×5 k-mesh, further k-points of its own for the field's response): 26 s on 16 vCPUs (AMD EPYC).", "Together these used 11 vCPU-minutes."]}}